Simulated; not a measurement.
{"formula": "Sc2PdIn", "space_group": "P4/mmm", "property": "electric field gradients and quadrupole couplings", "method": {"name": "r²SCAN", "program": "our DFT code", "known_error": "In our tests on 74 crystals, 83 quadrupole couplings of various elements lay typically 10% from the measured ones, and within 25% four times in five, though small ones can be far off."}, "notes": ["The gradients are for atoms at rest. Vzz is the tensor's principal value of largest size. A coupling is the size of eQVzz/h, for the isotope's tabulated quadrupole moment Q (Stone, IAEA, INDC(NDS)-0833, 2021).", "Spin–orbit coupling is left out, which can move the gradients at and beside In. In our tests it moved some heavy elements' by next to nothing, and Bi's in Bi₂Se₃ by over half.", "The gradient at Pd is what is left of large parts that cancel. In our repeats of gradients over 0.3 × 10²¹ V/m² that passed our other checks, our DFT code's and VASP's sizes differed by over a quarter at 3 of 36 sites of Pd and 12 of 55 of Pt."], "caution": "Some of these results are doubtful; see the notes after them.", "values": {"sites": {"Sc": {"Vzz_1e21_V_per_m2": 0.92, "asymmetry": 0.9, "isotope": "45Sc", "quadrupole_coupling_size_MHz": 4.88, "highest_NQR_line_MHz": 0.954}, "Pd": {"Vzz_1e21_V_per_m2": 2.92, "asymmetry": 0.0, "isotope": "105Pd", "quadrupole_coupling_size_MHz": 46.6, "highest_NQR_line_MHz": 14.0}, "In": {"Vzz_1e21_V_per_m2": 0.55, "asymmetry": 0.0, "Vzz_axis": "along c", "isotope": "115In", "quadrupole_coupling_size_MHz": 10.2, "highest_NQR_line_MHz": 1.7}}}, "structure": {"cell": {"a": 4.778, "c": 3.522}, "sites": [["Sc", "2e", 0, 0.5, 0.5], ["Pd", "1a", 0, 0, 0], ["In", "1c", 0.5, 0.5, 0]], "relaxed_in": "r²SCAN", "starting_structure": "a calculated one from the Alexandria database"}, "ground_state": {"method": "r²SCAN", "program": "our DFT code", "energy_above_hull_meV_per_atom": 87, "magnetic_order": "none"}, "notes_on_the_results": {"notes": ["By Löwdin's projections, In's p orbital along the axis of Vzz holds 0.85 electrons, and the two across it 0.99 each on average. These counts move charge from anions to cations, so they compare only between sites with like neighbours, and to about 0.03 electron. In our tests an imbalance of under 0.2 electron followed the gradient poorly.", "At Sc and Pd, a coarser mesh of k-points may change the gradient by up to a quarter, or by 0.04 × 10²¹ V/m² where it is small.", "Where the asymmetry is near 1, Vzz's sign and axis say little.", "The remaining notes are on the crystal's structure and ground state.", "Another structure of this formula, one from Alexandria in space group P4/mmm too but with its atoms arranged differently, lies 57 meV per atom below the crystal."]}, "run_times": {"this_property": ["Our DFT code, r²SCAN single point with electric field gradients (4 atoms, 12,544 k-points): 14 s on 16 vCPUs (Intel Xeon).", "Our DFT code, r²SCAN single point with electric field gradients (4 atoms, 4,608 k-points): 16 s on 4 vCPUs (Intel Xeon).", "Our DFT code, r²SCAN single point (4 atoms, 2,548 k-points): 17 s on 4 vCPUs (Intel Xeon).", "Together these used 5.9 vCPU-minutes."]}}